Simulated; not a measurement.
{"formula": "HfVCo4", "space_group": "F-43m", "property": "electric field gradients and quadrupole couplings", "method": {"name": "r²SCAN", "program": "dft", "known_error": "In our tests on 74 crystals, none a known magnet or with a U, 83 quadrupole couplings lay typically 10% from the measured ones, but small ones can be far off, and in four salts with nearly degenerate d orbitals Fe's Mössbauer splittings were mostly 1.6 to 3 times too large."}, "notes": ["The gradients are for atoms at rest. Vzz is the tensor's principal value of largest size. A coupling is the size of eQVzz/h, for the isotope's tabulated quadrupole moment Q (Stone, IAEA, INDC(NDS)-0833, 2021).", "Spin–orbit coupling is left out, which can move the gradients at and beside Hf. In our tests it moved some heavy elements' by next to nothing, and Bi's in Bi₂Se₃ by over half.", "The gradients are those of the magnetic state, whose order, uneven filling of the orbitals or slight distortion can give a site a gradient or an asymmetry that the structure's symmetry forbids. Where it makes a site's atoms differ, the largest is given. An NQR line leaves out the hyperfine field of that order, which would split it.", "The remaining notes are on the crystal's structure and ground state.", "r²SCAN puts the magnetic metals Cr, Fe and Co too low in energy beside many of their compounds, so one that has been made can seem unstable, most of all where that element is among its competing phases.", "r²SCAN can give a metal moments that are too large, or that the real one lacks, and can choose the wrong order."], "structure": {"cell": {"a": 6.757}, "sites": [["Hf", "4a", 0, 0, 0], ["V", "4c", 0.25, 0.25, 0.25], ["Co", "16e", 0.6245, 0.6245, 0.6245]], "relaxed_in": "r²SCAN", "starting_structure": "a calculated one from the Alexandria database"}, "values": {"sites": {"Hf": {"Vzz_1e21_V_per_m2": 0.0}, "V": {"Vzz_1e21_V_per_m2": 0.0}, "Co": {"Vzz_1e21_V_per_m2": -3.21, "asymmetry": 0.0, "Vzz_axis": "along ⟨111⟩", "isotope": "59Co", "quadrupole_coupling_size_MHz": 32.6, "highest_NQR_line_MHz": 6.98}}}, "ground_state": {"method": "r²SCAN", "program": "dft", "energy_above_hull_meV_per_atom": 79, "magnetic_order": "ferromagnetic"}, "notes_on_the_results": {"notes": ["Among the atoms of Co, Vzz lies along 4 different directions.", "By Löwdin's projections, Co's d orbitals hold 7.80 electrons, and dxy + dx²−y² − (dxz + dyz)/2 − dz² is +0.03, with z along the axis of Vzz. These counts move charge from anions to cations, so they compare only between sites with like neighbours, and to about 0.03 electron. A positive imbalance makes Vzz more positive, but uneven p orbitals, which aren't counted, often outweigh it."]}, "run_times": {"this_property": ["r²SCAN single point with electric field gradients, 2 runs (6 atoms, spin-polarised): 2.3 min (13×13×13 k-mesh) and 2.6 min (17×17×17 k-mesh) on 4 vCPUs (Intel Xeon).", "r²SCAN single point (6 atoms, 11×11×11 k-mesh, spin-polarised): 68 s on 4 vCPUs (Intel Xeon).", "Together these used 24 vCPU-minutes."]}}